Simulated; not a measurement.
{"material": "Ta3B4", "structure_type": "space group Immm", "space_group": "Immm (71)", "method": "Plane-wave PAW DFT, on a perfect, fully ordered crystal. r²SCAN, PBEsol and RPBE each relaxed it at 0 K within its space group, and searched its primitive cell for a lower electronic or magnetic state. Each keeps its own lattice. The main method is r²SCAN, whose lattice and moments any further method takes, with no such search. Spin–orbit coupling is left out unless it's named. The linearised Boltzmann equation was solved with harmonic phonons and their couplings from density-functional perturbation theory. It leaves out thermal expansion, anharmonicity, defects, and scattering by other electrons or by spins. A mean resistivity is that of the mean conductivity. A mean free path is the Fermi surface's ρλ over the resistivity, unless it's weighted by the current.", "lab_check": "This method missed its lab check. At room temperature the main method differed from the measured phonon-limited resistivities of 10 compounds by a factor of 1.6 on average (7 too low). Studies of one compound can differ by 70%. It differed from 16 less certain values, most of which include defects' resistance, by a factor of 1.9 on average (15 too low).", "conventional_cell_by_method": {"r²SCAN": {"a_A": 3.1333, "b_A": 3.2854, "c_A": 14.0039}, "PBEsol": {"a_A": 3.1236, "b_A": 3.2699, "c_A": 13.9669}, "RPBE": {"a_A": 3.1576, "b_A": 3.3176, "c_A": 14.1268}}, "primitive_cell_in_r²SCAN": {"vectors_A": [[-1.5667, 1.6427, 7.0019], [1.5667, -1.6427, 7.0019], [1.5667, 1.6427, -7.0019]], "fractional_sites": [["Ta", 0.0, 0.0, 0.0], ["Ta", 0.1851, 0.6851, 0.5], ["Ta", 0.8149, 0.3149, 0.5], ["B", 0.4359, 0.4359, 0.0], ["B", 0.5641, 0.5641, 0.0], ["B", 0.3665, 0.8665, 0.5], ["B", 0.6335, 0.1335, 0.5]]}, "by_method": {"r²SCAN": {"resistivity_uohm_cm": {"295 K": {"along a": 7.63, "along b": 10.1, "along c": 11.1, "mean": 9.39}, "373 K": {"along a": 10.5, "along b": 13.8, "along c": 15.2, "mean": 12.8}, "673 K": {"along a": 21.3, "along b": 27.8, "along c": 30.7, "mean": 26.0}}, "at_295_K": {"mean_free_path_nm": {"along a": 11.6, "along b": 10.8, "along c": 11.4}, "current_weighted_mean_free_path_nm": {"along a": 12.2, "along b": 11.7, "along c": 12.1}}, "on_the_0_K_Fermi_surface": {"electron_phonon_coupling": 0.367, "transport_coupling": {"along a": 0.36, "along b": 0.383, "along c": 0.38}, "log_mean_phonon_meV": 30.0, "squared_plasma_energy_eV2": {"along a": 44.3, "along b": 35.8, "along c": 32.0}}}, "PBEsol": {"resistivity_uohm_cm": {"295 K": {"along a": 7.24, "along b": 9.4, "along c": 10.4, "mean": 8.82}, "373 K": {"along a": 9.92, "along b": 12.9, "along c": 14.3, "mean": 12.1}, "673 K": {"along a": 20.2, "along b": 26.0, "along c": 29.0, "mean": 24.5}}, "at_295_K": {"mean_free_path_nm": {"along a": 12.1, "along b": 11.3, "along c": 11.8}, "current_weighted_mean_free_path_nm": {"along a": 12.8, "along b": 12.2, "along c": 12.6}}, "on_the_0_K_Fermi_surface": {"electron_phonon_coupling": 0.34, "transport_coupling": {"along a": 0.333, "along b": 0.353, "along c": 0.352}, "log_mean_phonon_meV": 30.1, "squared_plasma_energy_eV2": {"along a": 43.5, "along b": 35.5, "along c": 31.9}}}, "RPBE": {"resistivity_uohm_cm": {"295 K": {"along a": 8.33, "along b": 10.9, "along c": 12.1, "mean": 10.2}, "373 K": {"along a": 11.4, "along b": 14.8, "along c": 16.4, "mean": 13.9}, "673 K": {"along a": 22.9, "along b": 29.7, "along c": 32.9, "mean": 27.8}}, "at_295_K": {"mean_free_path_nm": {"along a": 10.8, "along b": 10.1, "along c": 10.6}, "current_weighted_mean_free_path_nm": {"along a": 11.4, "along b": 10.9, "along c": 11.2}}, "on_the_0_K_Fermi_surface": {"electron_phonon_coupling": 0.361, "transport_coupling": {"along a": 0.354, "along b": 0.377, "along c": 0.374}, "log_mean_phonon_meV": 28.7, "squared_plasma_energy_eV2": {"along a": 40.7, "along b": 33.1, "along c": 29.7}}}}, "no_result_at_295_K": {"r²SCAN with spin–orbit coupling": "It passed its time limit."}, "no_result_at_373_K": {"r²SCAN with spin–orbit coupling": "It passed its time limit."}, "no_result_at_673_K": {"r²SCAN with spin–orbit coupling": "It passed its time limit."}, "mean_resistivity_at_295_K": {"range_across_methods_as_percent_of_their_mean": 14.0, "over_copper's_in_the_same_functional": {"r²SCAN": 5.66, "PBEsol": 5.44, "RPBE": 5.46}}, "convergence_in_r²SCAN_at_295_K": {"meshes": {"electrons": [25, 25, 25], "phonons": [5, 5, 5], "scattering": [20, 20, 20]}, "compared_with": "only a scattering mesh of half the divisions", "largest_change_of_the_resistivity_along_an_axis_percent": 0.4}, "run_times": ["relaxation of the crystal, with no result as it ran out of memory, 3 runs: 285 to 940 s each on 32 vCPUs (AMD EPYC, AMD EPYC 9755).", "r²SCAN relaxation of the crystal, with a search for lower electronic states, in the DFT code (7 atoms): 102 s on one H100.", "PBEsol relaxation of the crystal, with a search for lower electronic states, in the DFT code (7 atoms): 80 s on one H100.", "RPBE relaxation of the crystal, with a search for lower electronic states, in the DFT code (7 atoms): 74 s on one H100.", "phonons and phonon-limited resistivity in the DFT code, with no result as it passed its time limit, 3 runs: 43,204 s each on 32 vCPUs (AMD EPYC, Intel Xeon).", "r²SCAN phonons and phonon-limited resistivity, in the DFT code (7 atoms): 884 s on one H100.", "PBEsol phonons and phonon-limited resistivity, in the DFT code, 2 runs (7 atoms): 17,275 to 26,881 s each on 32 vCPUs (AMD EPYC, Intel Xeon).", "RPBE phonons and phonon-limited resistivity, in the DFT code (7 atoms): 42,786 s on 32 vCPUs (Intel Xeon).", "r²SCAN with spin–orbit coupling phonons and phonon-limited resistivity, in the DFT code, in which at least one calculation stopped for want of memory, 2 runs: 244 to 522 s each on 32 vCPUs (Intel Xeon).", "phonons and phonon-limited resistivity in the DFT code, with no result as it passed its time limit, 3 runs: 7,204 s each on one H100.", "r²SCAN phonons and phonon-limited resistivity, in the DFT code (7 atoms): 25,638 s on 32 vCPUs (AMD EPYC).", "RPBE phonons and phonon-limited resistivity, in the DFT code (7 atoms): 359 s on one H100."]}